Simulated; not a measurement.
{"formula": "Rb2Rh2USe6", "space_group": "C2/m", "property": "magnetic ground state among collinear orders", "method": {"name": "r²SCAN+rVV10", "program": "dft", "known_error": "On compounds of Ce, Yb and the actinides in our tests, it told rightly whether a magnet has a net moment or is an antiferromagnet in 29 of 41, and gave moments to 30 of 43 that have no magnetic order. Its competing phases and elements may have used any of our builds. Put on one zero, their energies agreed within 0.13 meV per atom in nine of ten, but about one magnetic run in fifty ended in another state."}, "notes": ["The moments are spins alone, and a site's is that within a sphere whose radius is about 0.4 of its atom's shortest bond.", "A label such as Se1 counts that element's sites, in the structure's order.", "The values with spin–orbit coupling rest on a further run, with no atom moved and the spins started along c. All the others leave it out. A small change in an actinide's spin doesn't show that the coupling matters little.", "A partly filled 5f shell has several states in r²SCAN, and a calculation can end in one that is up to 0.1 eV per atom above the lowest, with another gap and another ranking of the magnetic orders.", "The moments on uranium are the spins alone, without the orbital moment, which opposes the spin and is usually as large or larger. The real moments on uranium, and their order, may be quite different, or they may vanish.", "r²SCAN puts the filled 5f levels of uranium too high and the empty ones too low, so the real gap may be much wider than r²SCAN's.", "The ground state's band edges weren't searched for again with spin–orbit coupling, so its gap with that may be too wide. The ground state's two gaps alone don't show whether spin–orbit coupling has inverted the bands.", "With spin–orbit coupling a gap in r²SCAN+rVV10 is usually too narrow, unless the bands are inverted, so it needn't be nearer the real one than the gap without."], "caution": "Some of these results are doubtful; see the notes after them.", "structure": {"cell": {"a": 6.366, "b": 11.407, "c": 8.407, "beta": 103.38}, "sites": [["Rb", "4g", 0, 0.1561, 0], ["Rh", "4h", 0, 0.3347, 0.5], ["U", "2c", 0, 0, 0.5], ["Se", "4i", 0.3175, 0, 0.316], ["Se", "8j", 0.2356, 0.1843, 0.6801]], "relaxed_in": "r²SCAN+rVV10", "starting_structure": "a calculated one from the Alexandria database"}, "values": {"magnetic_order": "antiferromagnetic", "kind_of_order_is_decided_in_this_method": true, "net_moment_μB_per_formula_unit": 0.0, "site_moments_μB": {"U": [1.86, -1.86], "Se1": [0.03, -0.03]}, "with_spin_orbit": {"sizes_of_spin_moments_μB": {"U": 1.72}}, "without_it_on_the_same_k_points": {"sizes_of_spin_moments_μB": {"U": 1.86}}, "list_of_orders": [{"order": "the ground state's order (spins opposed in all of the U–U pairs at 6.37 Å, half at 6.53 Å and all at 8.41 Å)", "energy_meV_per_magnetic_atom": -5.7}, {"order": "spins opposed in all of the U–U pairs at 6.37 Å, half at 6.53 Å and none at 8.41 Å", "energy_meV_per_magnetic_atom": -5.7}, {"order": "spins opposed in none of the U–U pairs at 6.37 Å, all at 6.53 Å and all at 8.41 Å", "energy_meV_per_magnetic_atom": -0.3}, {"order": "spins opposed in none of the U–U pairs at 6.37 Å, all at 6.53 Å and none at 8.41 Å", "energy_meV_per_magnetic_atom": -0.3}, {"order": "parallel spins", "energy_meV_per_magnetic_atom": 0}]}, "ground_state": {"method": "r²SCAN+rVV10", "program": "dft", "energy_above_hull_meV_per_atom": 29}, "notes_on_the_results": {"notes": ["By their coarse meshes of k-points, the list's energies can be several meV off.", "Spins are opposed in all of the U–U pairs at 6.37 Å and in half at 6.53 Å. The spins form alternating (1 1 −1) layers, 5.0 Å apart. With its spins parallel, the net moment is 2.00 μB per formula unit, which counts the spin outside the spheres too.", "This is the lowest state found from seven collinear starts. The list's distances and energies, per U, are from rougher runs with fewer k-points, on the structure relaxed from parallel spins. With the full k-points, and relaxed only where that promised a gain, this state lies 5.6 meV per U below parallel spins. Relaxing this order promised next to no gain, so its structure is the one to which the parallel start relaxed. The list leaves out further states, from 0.0 up."]}}